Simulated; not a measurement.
{"formula": "Rb4NiAs2", "space_group": "R-3m", "property": "refractive index and optical absorption", "method": {"name": "r²SCAN+rVV10 by independent particles, moved to HSE06's gap, without excitons, local fields, phonons or spin–orbit coupling", "program": "dft", "known_error": "We have no test on magnets, and in our tests on 54 other crystals with direct gaps over 1.2 eV, it missed the refractive index measured below the gap by 3% on average."}, "notes": ["In a magnet one shift for all transitions is crude, and those within an ion's own shell, which colour many such crystals, are missing. Its magnetic order, with its orbitals, has less symmetry than the given structure, and so adds to any difference between polarisations. Domains, or warmth, would average that part out.", "HSE06 can open a false gap in a magnetic chalcogenide, pnictide or intermetallic compound of V, Cr, Fe, Co or Ni that is really a metal, or make a real gap far too wide: in one of our tests three times the measured one.", "The onsets share the error of HSE06's gap. In our tests on 44 magnetic insulators of 3d metals, HSE06 missed the measured gap, mostly an edge of absorption, by 0.7 eV on average, and was usually too wide.", "The remaining notes are on the crystal's structure and ground state.", "Without a U, the gap in r²SCAN+rVV10 of a compound with moments on an open d shell can be several times too narrow.", "r²SCAN+rVV10 can choose the wrong magnetic order, or give one to a crystal that really has none."], "caution": "Some of these results are doubtful; see the notes after them.", "structure": {"cell": {"a": 5.832, "c": 27.352}, "sites": [["Rb", "6c", 0, 0, 0.2094], ["Rb", "6c", 0, 0, 0.3699], ["Ni", "3a", 0, 0, 0], ["As", "6c", 0, 0, 0.0809]], "relaxed_in": "r²SCAN+rVV10", "starting_structure": "a calculated one from the Alexandria database"}, "values": {"refractive_index_at_long_wavelengths": 2.23, "electronic_permittivity": 5.04, "refractive_index_at_589_nm": 2.4, "refractive_index_at_589_nm_by_polarisation": {"across c": 1.7, "along c": 3.79}, "birefringence_at_long_wavelengths": 0.615, "birefringence_at_589_nm": 2.296, "abbe_number": null, "onset_of_direct_absorption_at_1_per_μm_eV": 1.81, "onset_above_band_gap_eV": 0.09, "onset_of_direct_absorption_at_10_per_μm_eV": 2.04, "direct_absorption_at_589_nm_per_μm": 7.1, "efficiency_of_an_ideal_solar_cell_0.5_μm_thick_by_direct_absorption_percent": 25.2}, "ground_state": {"method": "r²SCAN+rVV10", "program": "dft", "energy_above_hull_meV_per_atom": 21, "magnetic_order": "antiferromagnetic"}, "notes_on_the_results": {"notes": ["Every transition is moved up by 0.85 eV, which makes the least direct gap 1.81 eV, as in HSE06. The band gap in HSE06 is 1.72 eV, and without phonons nothing is absorbed between the two.", "The transition across r²SCAN+rVV10's least direct gap is weak: its Kane energy 2|p|²/m is 0.09 eV, as a mean over polarisations (0.12 across c and 0.01 along c). No transition at that point up to 3.0 eV higher has a mean Kane energy of 1 eV.", "Some polarisation reaches 1 per μm at 1.81 eV, and at 1.99 eV all of them do, a spread of 0.19 eV. By axis, it is first reached at 1.81 eV across c and 1.99 eV along c.", "Up to 9 eV, the mean ε₂, smoothed by 0.1 eV, has peaks of 10 at 2.4 eV, 3.8 at 3.4 eV, 5.7 at 4.5 eV and 5.8 at 5.3 eV.", "Light of 589 nm lies above the direct gap, so the index there is the real part of a complex one, which we haven't tested and which can change fast with the wavelength. The mean index doesn't rise from 656 nm to 486, where it is 2.65 and 1.55, so it has no Abbe number.", "The mean indices, the absorption, its onsets and the efficiency are from n and k averaged over the three principal polarisations, whose permittivities are the eigenvalues of the complex tensor. The electronic permittivity is the mean of those eigenvalues in the static limit, and so needn't be the mean index squared. At 589 nm the three polarisations have indices of 1.50, 1.91 and 3.79, and coefficients 4πk/λ of 13, 3.4 and 4.7 per μm. The calculated state has less symmetry than the space group, so the principal polarisations aren't those that the space group singles out, and this spectrum is that of one domain. A figure across c is from ε averaged over that plane. The onsets that are given for single polarisations are for linear ones, which needn't be these. Where the polarisations differ much, a real film or powder can be far from their mean, depending on its grains' size and orientation.", "Sunlight (AM1.5G) offers 22.0 mA/cm² above the band gap of 1.72 eV, of which a film 500 nm thick on a mirror, with no reflection at its front, absorbs 19.3 by direct transitions. With only the radiative loss of a perfect absorber with that gap, a film's efficiency would be 25.2%.", "The order of its spins splits polarisations that the given structure makes alike, so the spread of the onsets is unsure, and the birefringence may owe something to that order.", "The remaining notes are on the crystal's structure and ground state.", "A non-collinear magnetic order, of which none was calculated, is likely to be lower."]}, "run_times": {"this_property": ["HSE06 single point with band energies (14 atoms, 18 k-points, bands at 9 k-points, spin-polarised): 1.7 min on 16 vCPUs (Intel Xeon).", "r²SCAN+rVV10 single point with independent-particle optics (14 atoms, 100 k-points, 184 bands, k·p interpolation between the k-points, spin-polarised): 2.8 min on 16 vCPUs (Intel Xeon).", "r²SCAN+rVV10 single point with independent-particle optics (14 atoms, 100 k-points, 1 k-point for the optics, 35 empty bands, spin-polarised): 49 s on 16 vCPUs (AMD EPYC).", "Together these used 84 vCPU-minutes."]}}